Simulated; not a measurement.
{"series": "A molecule breaks one of a surface atom's bonds (the etchant: HF; the proton's relay: none; the surface: Si(100)-(2×1), with one F on each dimer atom; the site: 1; the bond: to *SiF (a dimer bond); the atom's end groups: F; the atom's bonds to the solid: 3)", "what_changes": "the dopant", "about": "These values are gathered from the members' own records, and the series may have further members that aren't given here. A pair of members is compared in the methods that have both. The methods disagree on it if two put it in opposite orders, each by more than any stated margin, and it's otherwise too close to tell if one is within that margin. Signs are counted likewise. A percentage is null where the mean size is within the margin. Agreement between methods doesn't show that they're right.", "quantities": [{"quantity": "the barrier from the lowest earlier minimum on the surface to the saddle, in eV", "methods_and_checks": ["Plane-wave PAW DFT on slabs in VASP 6.6.1, with no zero-point terms. A learned potential proposed the structures, r²SCAN+rVV10 converged them, and any other method is a single point on those. Where 17 saddles from the same search were set against experiments, mostly for small molecules on silicon and metals, r²SCAN+rVV10's energy from the gas was off by 0.38 eV on average (70% of their mean size), and too low in 16. Against seven measured activation energies of eliminations from silanes, halodisilanes and germanes in the gas, r²SCAN+rVV10 with zero-point terms was off by 0.18 eV on average (8%), and missed our mark on the changes between like reactions (0.28 eV off, or about 100% of their mean size). On those molecules ωB97M-V (7%) and CCSD(T) (5%) met our marks. The highest step of one atom's removal didn't predict the measured activation energies of eight whole etches of Si and SiO₂, and missed our mark. Three of those, all by halogens or their atoms, had a stage for which no path to a stable product was found, and the other five were off by 0.8 eV on average (about 80%). These checks, and any counts of repeated searches, are from calculations in our DFT code, another code. The quickest 26 of 28 steps that were searched afresh in both codes had the same sort of outcome, though in one a search found only a part of the path. Their r²SCAN+rVV10 barriers and other energies differed by a mean 0.018 eV (under 2%), and by at most 0.05 eV but for two reaction energies (0.13 and 0.28 eV), whose searches probably found different products. The other 2 weren't compared. RPBE has no dispersion term, so can put a state that dispersion binds, as it does a large adsorbed molecule, far too high. The methods' agreement is therefore also counted without it. One dopant atom in so small a slab is very heavy doping (about 2% of its Si atoms), with no depletion layer. Where its carrier leaves the band for the reacting site, the k-mesh is coarse: in our DFT code a finer one lowered two such barriers on B-doped Si by 0.09 eV (6%). "], "members": [{"member": "As", "note": "Its own record lists a doubt.", "r²SCAN+rVV10": 1.58, "HSE06-D3(BJ)": 1.64, "rev-vdW-DF2": 1.49, "RPBE": 1.54}, {"member": "P", "note": "Its own record lists a doubt.", "r²SCAN+rVV10": 1.55, "HSE06-D3(BJ)": 1.64, "rev-vdW-DF2": 1.44, "RPBE": 1.49}], "agreement": {"margin": 0.03, "all methods but RPBE": {"on_each_member's_sign": {"agree": 2, "disagree": 0}, "on_each_pair's_order": {"agree": 0, "disagree": 0, "too_close_to_tell": 1}}, "all methods": {"on_each_member's_sign": {"agree": 2, "disagree": 0}, "on_each_pair's_order": {"agree": 0, "disagree": 0, "too_close_to_tell": 1}}, "HSE06-D3(BJ) against r²SCAN+rVV10": {"on_each_member's_sign": {"agree": 2, "disagree": 0}, "on_each_pair's_order": {"agree": 0, "disagree": 0, "too_close_to_tell": 1}, "mean_difference": 0.075, "mean_absolute_difference_as_percent_of_the_mean_size": 4.8, "mean_absolute_difference_in_changes_between_members_as_percent_of_their_mean_size": 100.0}, "rev-vdW-DF2 against r²SCAN+rVV10": {"on_each_member's_sign": {"agree": 2, "disagree": 0}, "on_each_pair's_order": {"agree": 0, "disagree": 0, "too_close_to_tell": 1}, "mean_difference": -0.1, "mean_absolute_difference_as_percent_of_the_mean_size": 6.4, "mean_absolute_difference_in_changes_between_members_as_percent_of_their_mean_size": 66.7}, "RPBE against r²SCAN+rVV10": {"on_each_member's_sign": {"agree": 2, "disagree": 0}, "on_each_pair's_order": {"agree": 0, "disagree": 0, "too_close_to_tell": 1}, "mean_difference": -0.05, "mean_absolute_difference_as_percent_of_the_mean_size": 3.2, "mean_absolute_difference_in_changes_between_members_as_percent_of_their_mean_size": 66.7}}}, {"quantity": "the largest rise on the whole way from the reactants to the products, any desorption included, in eV", "methods_and_checks": ["Plane-wave PAW DFT on slabs in VASP 6.6.1, with no zero-point terms. A learned potential proposed the structures, r²SCAN+rVV10 converged them, and any other method is a single point on those. Where 17 saddles from the same search were set against experiments, mostly for small molecules on silicon and metals, r²SCAN+rVV10's energy from the gas was off by 0.38 eV on average (70% of their mean size), and too low in 16. Against seven measured activation energies of eliminations from silanes, halodisilanes and germanes in the gas, r²SCAN+rVV10 with zero-point terms was off by 0.18 eV on average (8%), and missed our mark on the changes between like reactions (0.28 eV off, or about 100% of their mean size). On those molecules ωB97M-V (7%) and CCSD(T) (5%) met our marks. The highest step of one atom's removal didn't predict the measured activation energies of eight whole etches of Si and SiO₂, and missed our mark. Three of those, all by halogens or their atoms, had a stage for which no path to a stable product was found, and the other five were off by 0.8 eV on average (about 80%). These checks, and any counts of repeated searches, are from calculations in our DFT code, another code. The quickest 26 of 28 steps that were searched afresh in both codes had the same sort of outcome, though in one a search found only a part of the path. Their r²SCAN+rVV10 barriers and other energies differed by a mean 0.018 eV (under 2%), and by at most 0.05 eV but for two reaction energies (0.13 and 0.28 eV), whose searches probably found different products. The other 2 weren't compared. RPBE has no dispersion term, so can put a state that dispersion binds, as it does a large adsorbed molecule, far too high. The methods' agreement is therefore also counted without it. One dopant atom in so small a slab is very heavy doping (about 2% of its Si atoms), with no depletion layer. Where its carrier leaves the band for the reacting site, the k-mesh is coarse: in our DFT code a finer one lowered two such barriers on B-doped Si by 0.09 eV (6%). "], "members": [{"member": "As", "note": "Its own record lists a doubt.", "r²SCAN+rVV10": 1.58, "HSE06-D3(BJ)": 1.64, "rev-vdW-DF2": 1.49, "RPBE": 1.54}, {"member": "P", "note": "Its own record lists a doubt.", "r²SCAN+rVV10": 1.55, "HSE06-D3(BJ)": 1.64, "rev-vdW-DF2": 1.44, "RPBE": 1.49}], "agreement": {"margin": 0.03, "all methods but RPBE": {"on_each_member's_sign": {"agree": 2, "disagree": 0}, "on_each_pair's_order": {"agree": 0, "disagree": 0, "too_close_to_tell": 1}}, "all methods": {"on_each_member's_sign": {"agree": 2, "disagree": 0}, "on_each_pair's_order": {"agree": 0, "disagree": 0, "too_close_to_tell": 1}}, "HSE06-D3(BJ) against r²SCAN+rVV10": {"on_each_member's_sign": {"agree": 2, "disagree": 0}, "on_each_pair's_order": {"agree": 0, "disagree": 0, "too_close_to_tell": 1}, "mean_difference": 0.075, "mean_absolute_difference_as_percent_of_the_mean_size": 4.8, "mean_absolute_difference_in_changes_between_members_as_percent_of_their_mean_size": 100.0}, "rev-vdW-DF2 against r²SCAN+rVV10": {"on_each_member's_sign": {"agree": 2, "disagree": 0}, "on_each_pair's_order": {"agree": 0, "disagree": 0, "too_close_to_tell": 1}, "mean_difference": -0.1, "mean_absolute_difference_as_percent_of_the_mean_size": 6.4, "mean_absolute_difference_in_changes_between_members_as_percent_of_their_mean_size": 66.7}, "RPBE against r²SCAN+rVV10": {"on_each_member's_sign": {"agree": 2, "disagree": 0}, "on_each_pair's_order": {"agree": 0, "disagree": 0, "too_close_to_tell": 1}, "mean_difference": -0.05, "mean_absolute_difference_as_percent_of_the_mean_size": 3.2, "mean_absolute_difference_in_changes_between_members_as_percent_of_their_mean_size": 66.7}}}, {"quantity": "the saddle's energy from the gas, in eV", "methods_and_checks": ["Plane-wave PAW DFT on slabs in VASP 6.6.1, with no zero-point terms. A learned potential proposed the structures, r²SCAN+rVV10 converged them, and any other method is a single point on those. Where 17 saddles from the same search were set against experiments, mostly for small molecules on silicon and metals, r²SCAN+rVV10's energy from the gas was off by 0.38 eV on average (70% of their mean size), and too low in 16. Against seven measured activation energies of eliminations from silanes, halodisilanes and germanes in the gas, r²SCAN+rVV10 with zero-point terms was off by 0.18 eV on average (8%), and missed our mark on the changes between like reactions (0.28 eV off, or about 100% of their mean size). On those molecules ωB97M-V (7%) and CCSD(T) (5%) met our marks. The highest step of one atom's removal didn't predict the measured activation energies of eight whole etches of Si and SiO₂, and missed our mark. Three of those, all by halogens or their atoms, had a stage for which no path to a stable product was found, and the other five were off by 0.8 eV on average (about 80%). These checks, and any counts of repeated searches, are from calculations in our DFT code, another code. The quickest 26 of 28 steps that were searched afresh in both codes had the same sort of outcome, though in one a search found only a part of the path. Their r²SCAN+rVV10 barriers and other energies differed by a mean 0.018 eV (under 2%), and by at most 0.05 eV but for two reaction energies (0.13 and 0.28 eV), whose searches probably found different products. The other 2 weren't compared. RPBE has no dispersion term, so can put a state that dispersion binds, as it does a large adsorbed molecule, far too high. The methods' agreement is therefore also counted without it. One dopant atom in so small a slab is very heavy doping (about 2% of its Si atoms), with no depletion layer. Where its carrier leaves the band for the reacting site, the k-mesh is coarse: in our DFT code a finer one lowered two such barriers on B-doped Si by 0.09 eV (6%). "], "members": [{"member": "As", "note": "Its own record lists a doubt.", "r²SCAN+rVV10": 1.15, "HSE06-D3(BJ)": 1.32, "rev-vdW-DF2": 1.13, "RPBE": 1.54}, {"member": "P", "note": "Its own record lists a doubt.", "r²SCAN+rVV10": 1.14, "HSE06-D3(BJ)": 1.33, "rev-vdW-DF2": 1.09, "RPBE": 1.48}], "agreement": {"margin": 0.03, "all methods but RPBE": {"on_each_member's_sign": {"agree": 2, "disagree": 0}, "on_each_pair's_order": {"agree": 0, "disagree": 0, "too_close_to_tell": 1}}, "all methods": {"on_each_member's_sign": {"agree": 2, "disagree": 0}, "on_each_pair's_order": {"agree": 0, "disagree": 0, "too_close_to_tell": 1}}, "HSE06-D3(BJ) against r²SCAN+rVV10": {"on_each_member's_sign": {"agree": 2, "disagree": 0}, "on_each_pair's_order": {"agree": 0, "disagree": 0, "too_close_to_tell": 1}, "mean_difference": 0.18, "mean_absolute_difference_as_percent_of_the_mean_size": 15.7, "mean_absolute_difference_in_changes_between_members_as_percent_of_their_mean_size": null}, "rev-vdW-DF2 against r²SCAN+rVV10": {"on_each_member's_sign": {"agree": 2, "disagree": 0}, "on_each_pair's_order": {"agree": 0, "disagree": 0, "too_close_to_tell": 1}, "mean_difference": -0.035, "mean_absolute_difference_as_percent_of_the_mean_size": 3.1, "mean_absolute_difference_in_changes_between_members_as_percent_of_their_mean_size": null}, "RPBE against r²SCAN+rVV10": {"on_each_member's_sign": {"agree": 2, "disagree": 0}, "on_each_pair's_order": {"agree": 0, "disagree": 0, "too_close_to_tell": 1}, "mean_difference": 0.365, "mean_absolute_difference_as_percent_of_the_mean_size": 31.9, "mean_absolute_difference_in_changes_between_members_as_percent_of_their_mean_size": null}}}, {"quantity": "the adsorption energy, in eV", "methods_and_checks": ["Plane-wave PAW DFT on slabs in VASP 6.6.1, with no zero-point terms. A learned potential proposed the structures, r²SCAN+rVV10 converged them, and any other method is a single point on those. Where 17 saddles from the same search were set against experiments, mostly for small molecules on silicon and metals, r²SCAN+rVV10's energy from the gas was off by 0.38 eV on average (70% of their mean size), and too low in 16. Against seven measured activation energies of eliminations from silanes, halodisilanes and germanes in the gas, r²SCAN+rVV10 with zero-point terms was off by 0.18 eV on average (8%), and missed our mark on the changes between like reactions (0.28 eV off, or about 100% of their mean size). On those molecules ωB97M-V (7%) and CCSD(T) (5%) met our marks. The highest step of one atom's removal didn't predict the measured activation energies of eight whole etches of Si and SiO₂, and missed our mark. Three of those, all by halogens or their atoms, had a stage for which no path to a stable product was found, and the other five were off by 0.8 eV on average (about 80%). These checks, and any counts of repeated searches, are from calculations in our DFT code, another code. The quickest 26 of 28 steps that were searched afresh in both codes had the same sort of outcome, though in one a search found only a part of the path. Their r²SCAN+rVV10 barriers and other energies differed by a mean 0.018 eV (under 2%), and by at most 0.05 eV but for two reaction energies (0.13 and 0.28 eV), whose searches probably found different products. The other 2 weren't compared. RPBE has no dispersion term, so can put a state that dispersion binds, as it does a large adsorbed molecule, far too high. The methods' agreement is therefore also counted without it. One dopant atom in so small a slab is very heavy doping (about 2% of its Si atoms), with no depletion layer. Where its carrier leaves the band for the reacting site, the k-mesh is coarse: in our DFT code a finer one lowered two such barriers on B-doped Si by 0.09 eV (6%). "], "members": [{"member": "As", "note": "Its own record lists a doubt.", "r²SCAN+rVV10": -0.43, "HSE06-D3(BJ)": -0.32, "rev-vdW-DF2": -0.36, "RPBE": -0.01}, {"member": "P", "note": "Its own record lists a doubt.", "r²SCAN+rVV10": -0.42, "HSE06-D3(BJ)": -0.31, "rev-vdW-DF2": -0.35, "RPBE": -0.01}], "agreement": {"margin": 0.03, "all methods but RPBE": {"on_each_member's_sign": {"agree": 2, "disagree": 0}, "on_each_pair's_order": {"agree": 0, "disagree": 0, "too_close_to_tell": 1}}, "all methods": {"on_each_member's_sign": {"agree": 0, "disagree": 0, "too_close_to_tell": 2}, "on_each_pair's_order": {"agree": 0, "disagree": 0, "too_close_to_tell": 1}}, "HSE06-D3(BJ) against r²SCAN+rVV10": {"on_each_member's_sign": {"agree": 2, "disagree": 0}, "on_each_pair's_order": {"agree": 0, "disagree": 0, "too_close_to_tell": 1}, "mean_difference": 0.11, "mean_absolute_difference_as_percent_of_the_mean_size": 25.9, "mean_absolute_difference_in_changes_between_members_as_percent_of_their_mean_size": null}, "rev-vdW-DF2 against r²SCAN+rVV10": {"on_each_member's_sign": {"agree": 2, "disagree": 0}, "on_each_pair's_order": {"agree": 0, "disagree": 0, "too_close_to_tell": 1}, "mean_difference": 0.07, "mean_absolute_difference_as_percent_of_the_mean_size": 16.5, "mean_absolute_difference_in_changes_between_members_as_percent_of_their_mean_size": null}, "RPBE against r²SCAN+rVV10": {"on_each_member's_sign": {"agree": 0, "disagree": 0, "too_close_to_tell": 2}, "on_each_pair's_order": {"agree": 0, "disagree": 0, "too_close_to_tell": 1}, "mean_difference": 0.415, "mean_absolute_difference_as_percent_of_the_mean_size": 97.6, "mean_absolute_difference_in_changes_between_members_as_percent_of_their_mean_size": null}}}, {"quantity": "the reaction energy, in eV", "methods_and_checks": ["Plane-wave PAW DFT on slabs in VASP 6.6.1, with no zero-point terms. A learned potential proposed the structures, r²SCAN+rVV10 converged them, and any other method is a single point on those. Where 17 saddles from the same search were set against experiments, mostly for small molecules on silicon and metals, r²SCAN+rVV10's energy from the gas was off by 0.38 eV on average (70% of their mean size), and too low in 16. Against seven measured activation energies of eliminations from silanes, halodisilanes and germanes in the gas, r²SCAN+rVV10 with zero-point terms was off by 0.18 eV on average (8%), and missed our mark on the changes between like reactions (0.28 eV off, or about 100% of their mean size). On those molecules ωB97M-V (7%) and CCSD(T) (5%) met our marks. The highest step of one atom's removal didn't predict the measured activation energies of eight whole etches of Si and SiO₂, and missed our mark. Three of those, all by halogens or their atoms, had a stage for which no path to a stable product was found, and the other five were off by 0.8 eV on average (about 80%). These checks, and any counts of repeated searches, are from calculations in our DFT code, another code. The quickest 26 of 28 steps that were searched afresh in both codes had the same sort of outcome, though in one a search found only a part of the path. Their r²SCAN+rVV10 barriers and other energies differed by a mean 0.018 eV (under 2%), and by at most 0.05 eV but for two reaction energies (0.13 and 0.28 eV), whose searches probably found different products. The other 2 weren't compared. RPBE has no dispersion term, so can put a state that dispersion binds, as it does a large adsorbed molecule, far too high. The methods' agreement is therefore also counted without it. One dopant atom in so small a slab is very heavy doping (about 2% of its Si atoms), with no depletion layer. Where its carrier leaves the band for the reacting site, the k-mesh is coarse: in our DFT code a finer one lowered two such barriers on B-doped Si by 0.09 eV (6%). "], "members": [{"member": "As", "note": "Its own record lists a doubt.", "r²SCAN+rVV10": -1.57, "HSE06-D3(BJ)": -1.28, "rev-vdW-DF2": -1.34, "RPBE": -0.81}, {"member": "P", "note": "Its own record lists a doubt.", "r²SCAN+rVV10": -1.56, "HSE06-D3(BJ)": -1.26, "rev-vdW-DF2": -1.34, "RPBE": -0.79}], "agreement": {"margin": 0.03, "all methods but RPBE": {"on_each_member's_sign": {"agree": 2, "disagree": 0}, "on_each_pair's_order": {"agree": 0, "disagree": 0, "too_close_to_tell": 1}}, "all methods": {"on_each_member's_sign": {"agree": 2, "disagree": 0}, "on_each_pair's_order": {"agree": 0, "disagree": 0, "too_close_to_tell": 1}}, "HSE06-D3(BJ) against r²SCAN+rVV10": {"on_each_member's_sign": {"agree": 2, "disagree": 0}, "on_each_pair's_order": {"agree": 0, "disagree": 0, "too_close_to_tell": 1}, "mean_difference": 0.295, "mean_absolute_difference_as_percent_of_the_mean_size": 18.8, "mean_absolute_difference_in_changes_between_members_as_percent_of_their_mean_size": null}, "rev-vdW-DF2 against r²SCAN+rVV10": {"on_each_member's_sign": {"agree": 2, "disagree": 0}, "on_each_pair's_order": {"agree": 0, "disagree": 0, "too_close_to_tell": 1}, "mean_difference": 0.225, "mean_absolute_difference_as_percent_of_the_mean_size": 14.4, "mean_absolute_difference_in_changes_between_members_as_percent_of_their_mean_size": null}, "RPBE against r²SCAN+rVV10": {"on_each_member's_sign": {"agree": 2, "disagree": 0}, "on_each_pair's_order": {"agree": 0, "disagree": 0, "too_close_to_tell": 1}, "mean_difference": 0.765, "mean_absolute_difference_as_percent_of_the_mean_size": 48.9, "mean_absolute_difference_in_changes_between_members_as_percent_of_their_mean_size": null}}}]}